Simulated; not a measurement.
{"formula": "K3NaMo2O8", "space_group": "P-3m1", "property": "orbital make-up of the electronic states", "method": {"name": "r²SCAN, with Löwdin's projections of the states", "program": "our DFT code", "known_error": "In our tests on 61 crystals, our DFT code and VASP agreed within 0.05 eV on a centre and 1 point on a share nine times in ten, but another choice of orbitals often changes a share by 10 to 60% of itself, and typically moves a centre by 0.1 eV, or by 0.3 for an early metal's d and 0.7 for a metal's p."}, "notes": ["Our DFT code projects the states on free atoms' orbitals, made orthogonal by Löwdin's method, and our own script averages over energy, so counts and shares are approximate.", "A shell's centre is the mean energy of the middle 80% of its filled states, over all its element's atoms, and its marks are the means around their 10% and 90% points. Its count includes its share of the bonds, so a formally empty shell has one too.", "What a shell has below the lowest energy that is counted, as in the 2s bands of N, O and F, is left out, so its count can be short.", "Energies are from the valence-band top, and states are counted down to −12 eV, or −17 for K 3p. A shell may have gaps between its marks, so its centre is a mean and needn't be a level. Weight in a distant band can pull a mark far out, and the centre too.", "The shares of the highest filled and the lowest empty state are means over any states that are degenerate with them. Those within 0.3 eV can differ, since a flatter band nearby can outweigh that state.", "The rest of the states lies in shells that aren't named, such as most elements' outer s, or in no orbital, as between the atoms. Most metals' empty p shells aren't projected on, so their neighbours' counts and shares take in part of that weight.", "The remaining notes are on the crystal's structure and ground state.", "In a wide-gap oxide of Ti, V, Nb, Ta, Mo or W, the gap in r²SCAN is typically 0 to 15% below the measured edge of absorption, by our tests."], "structure": {"cell": {"a": 5.995, "c": 7.618}, "sites": [["K", "1a", 0, 0, 0], ["K", "2d", "1/3", "2/3", 0.3484], ["Na", "1b", 0, 0, 0.5], ["Mo", "2d", "1/3", "2/3", 0.7863], ["O", "2d", "1/3", "2/3", 0.0168], ["O", "6i", 0.1748, 0.8252, 0.7001]], "relaxed_in": "r²SCAN", "starting_structure": "a calculated one from the Materials Cloud three-dimensional crystals database, as copied in the data set Massive Atomic Diversity"}, "values": {"filled_shells": {"K 3p": {"electrons_per_atom": 6.0, "centre_eV": -11.04, "lower_mark_eV": -11.2, "upper_mark_eV": -10.8}, "Mo 4d": {"electrons_per_atom": 3.5, "centre_eV": -3.07, "lower_mark_eV": -3.4, "upper_mark_eV": -2.9}, "O 2p": {"electrons_per_atom": 4.9, "centre_eV": -1.34, "lower_mark_eV": -3.2, "upper_mark_eV": -0.2}}, "shares_within_0.3_eV_of_the_valence_band_top_percent": {"O 2p": 98, "the rest": 2}, "shares_within_0.3_eV_of_the_conduction_band_bottom_percent": {"Mo 4d": 54, "O 2p": 37, "the rest": 9}, "shares_of_the_highest_filled_state_percent": {"O 2p": 99, "the rest": 1}, "shares_of_the_lowest_empty_state_percent": {"Mo 4d": 54, "O 2p": 34, "the rest": 12}}, "ground_state": {"method": "r²SCAN", "program": "our DFT code", "energy_above_hull_meV_per_atom": 5, "magnetic_order": "none"}, "notes_on_the_results": {"notes": ["The highest energy at which K 3p holds most of the states is −10.74 eV, and the next band begins 7.15 eV above that."]}, "run_times": {"this_property": ["Our DFT code, r²SCAN single point with density of states (14 atoms, 100 k-points, 968-point k-mesh for the density of states): 14 s on 16 vCPUs (AMD EPYC)."]}}